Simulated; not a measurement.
{"formula": "HfTi2Mn", "space_group": "Immm", "property": "surface energy and work function", "of": {"face": "(0 1 0)", "termination": "HfTi2Mn, with HfTi2Mn at 2.29 Å beneath it as cut"}, "method": {"name": "r²SCAN on a slab", "program": "dft", "known_error": "In our r²SCAN tests, work functions were 0.2 eV too low on average and up to 0.7 (37 faces of 16 crystals), and five elements' mean surface energies within 21% of measurement; compounds' are untested."}, "notes": ["The slab has no spin, so any moment that Mn would take up at the face is left out.", "The surface stress is rough: in our test on one face of a metal, it went from 0.8 to 1.9 N/m with the mesh and the thickness.", "The cut breaks 13.9 Hf–Mn (2.77 Å), 13.9 Hf–Ti (3.01 Å) and 13.9 Ti–Ti (2.86 Å) bonds per nm², for the two new faces together.", "The slab is bare and stoichiometric. A learned potential (PET-OMat) chose its cut and starting positions, from which r²SCAN relaxed it. A reconstruction may have been missed, and no other thickness was tried.", "The values leave out spin–orbit coupling."], "values": {"surface_energy_J_per_m2": 2.37, "work_function_eV": 4.41, "tensile_surface_stress_averaged_over_directions_N_per_m": 1.8, "outer_atoms_move_out_from_slab_middle_A": {"Hf": -0.12, "Mn": -0.33, "Ti": 0.03}}, "structure": {"cell": {"a": 3.103, "b": 4.584, "c": 9.245}, "sites": [["Hf", "2a", 0, 0, 0], ["Ti", "4j", 0.5, 0, 0.2892], ["Mn", "2c", 0.5, 0.5, 0]], "relaxed_in": "r²SCAN", "starting_structure": "a calculated one from the Alexandria database", "slab": {"atoms": 28, "thickness_A": 16.0, "surface_cell": {"a": 3.1, "b": 9.24, "gamma": 90.0}}}, "ground_state": {"method": "r²SCAN", "program": "dft", "energy_above_hull_meV_per_atom": 21, "magnetic_order": "none"}, "run_times": {"this_property": ["The learned potential PET-OMat, first guess at the structure, which DFT may not use (4 atoms): 12 s on 4 vCPUs (AMD EPYC).", "The learned potential PET-OMat, screening and relaxations of candidate slabs, 3 runs (at most 112 atoms): from 28 s (1 face) to 1.9 min (13 faces) on 16 vCPUs (AMD EPYC), summing to 2.9 min.", "r²SCAN relaxation in a fixed cell, 4 runs (cell with vacuum): from 15 s (12 atoms, 96 k-points, 4 steps) to 81 s (32 atoms, 48 k-points, 6 steps) on 16 vCPUs (AMD EPYC), summing to 3.2 min.", "r²SCAN single point, 5 runs: from 16 s (12 atoms, 216 k-points, cell with vacuum) to 83 s (32 atoms, 108 k-points, cell with vacuum) on 16 vCPUs, summing to 4.1 min.", "r²SCAN single point, 3 runs (4 atoms): from 52 s (3,132 k-points) to 2.0 min (3,240 k-points) on 4 vCPUs, summing to 4.9 min.", "Together these used 3.1 vCPU-hours.", "These runs were for 4 cuts of its faces together."]}}